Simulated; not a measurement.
{"formula": "La3Ni2Zn", "space_group": "P2_1/c", "property": "Bader charges", "method": {"name": "r²SCAN, with Bader's analysis of the density", "program": "our DFT code", "known_error": "In our tests on over 100 crystals, our DFT code's and VASP's mean charges of an element differed by 0.01 e in the median, and by about 0.3 e at most, in perchlorates, where our DFT code's match a calculation with all the electrons."}, "notes": ["Sites are numbered by element in the order of the structure's list, and are given only where an element's atoms differ by 0.05 e or more.", "A Bader charge is not an oxidation state: in a salt it's usually smaller, and in an alloy it also counts how the atoms share the space.", "Our own script averages the atoms' charges, and gives any maximum of the density on a bond between two like atoms of a non-metal or metalloid to those atoms.", "Electrons between the atoms, as in an electride, count as an atom's unless the density has a maximum there."], "structure": {"cell": {"a": 9.379, "b": 7.09, "c": 9.519, "beta": 119.12}, "sites": [["La", "4e", 0.0851, 0.1478, 0.4], ["La", "4e", 0.2639, 0.5437, 0.6784], ["La", "4e", 0.3208, 0.0221, 0.8082], ["Ni", "4e", 0.1047, 0.7286, 0.9244], ["Ni", "4e", 0.4283, 0.241, 0.5943], ["Zn", "4e", 0.4111, 0.6326, 0.0477]], "relaxed_in": "r²SCAN", "starting_structure": "a calculated one from the Alexandria database"}, "values": {"mean_charges_e": {"La": 1.0, "Ni": -1.3, "Zn": -0.4}, "charges_of_unlike_sites_e": {"La1": 0.88, "La2": 1.07, "La3": 1.04, "Ni1": -1.42, "Ni2": -1.17}, "mean_basin_volumes_Å3": {"La": 24.8, "Ni": 22.7, "Zn": 18.5}}, "ground_state": {"method": "r²SCAN", "program": "our DFT code", "energy_above_hull_meV_per_atom": 24, "magnetic_order": "none"}, "run_times": {"this_property": ["Our DFT code, r²SCAN single point with Bader charges (24 atoms, 160 k-points): 50 s on 16 vCPUs (AMD EPYC)."]}}